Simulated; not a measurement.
{"fragment": "CCHC(CC)CC", "formula": "C7H", "face": "RuAl(110)", "about": "Part of a network of reactions for the thermal atomic layer deposition of RuAl on itself. The slab was cut from the crystal at rev-vdW-DF2's lattice (a = 2.993 Å), and is 6.3 Å thick, with its lowest 50% of atoms held and Al and Ru outermost. In rev-vdW-DF2 its surface energy is 42% above that of the lowest face that was tried, (100), at chemical potentials midway between those of the film's equilibria with its two neighbouring solids. In rev-vdW-DF2's tests of this slab with Cl, CO and an adatom, a finer k-mesh than the energies' moved an energy of adsorption by up to 0.007 eV (0.4%), a wider cell (where the site was the same) by 0.01 eV (0.6%), and more held layers by 0.05 eV (2.7%), where the percentages are of those energies' mean size. The clean slab has no moment in rev-vdW-DF2, but r²SCAN+rVV10 has a magnetic state that is 1 meV an atom lower, which isn't used.", "method": "Plane-wave PAW DFT. rev-vdW-DF2 made the structures and vibrations, from starts that learned potentials proposed, and r²SCAN+rVV10, optB88-vdW and RPBE are single points on those structures. optB88-vdW is close kin to rev-vdW-DF2, so their agreement shows little, and RPBE has no dispersion, so it binds large fragments too weakly. A star marks what is adsorbed. Each fragment is alone in its cell on a clean face, where a film that grows is crowded and rough. Energies are electronic, with no zero-point energy unless they say so. The slab is Al32Ru32, with its lowest 32 atoms held, in a cell of 1.01 nm² by 22.5 Å, with a dipole correction. Its k-mesh is 2×2 shifted for structures and 3×3 for energies, which are extrapolated from a Gaussian smearing of 0.2 eV. Each energy had a search for lower electronic states. rev-vdW-DF2's also tested for a magnet, and the other methods have spin only where it found one. Free molecules and solids were relaxed in rev-vdW-DF2 too, in cells and meshes of their own, and each method has one cutoff for them and the slab. Atoms count as bonded within 1.22 times the sum of their covalent radii plus 0.1 Å, and hollows of different stacking aren't told apart. Wavenumbers are with the slab held still, so by the reduced mass the stretch of a bond to one of its atoms is too low, by up to about half where that atom is much the lighter.", "search": "The learned potential PET-MAD relaxed 112 starts, which were made by docking it at random sites. It then tried 96 changes to the lowest. Another learned potential relaxed 144 more starts. DFT relaxed 4 of the proposed structures.", "known_errors": ["Against 9 binding energies of H, O and small molecules on Ru, Rh and Ir, derived from measurements, the mean absolute error was 0.33 eV (29% of the mean size) in rev-vdW-DF2, 0.49 (43%) in r²SCAN+rVV10, 0.33 (29%) in optB88-vdW and 0.29 (25%) in RPBE. In rev-vdW-DF2, all of them were too strong. RPBE's error is mostly that of NH₃ and two alkanes, which it binds too weakly or not at all. In rev-vdW-DF2, 7 differences between them of over 0.2 eV (0.61 on average) were 25% off, and 100% had the right sign. So rev-vdW-DF2 missed our pass mark (0.2 eV and 25%, with differences under 50% off and 85% right in sign). Trends between faces are barely tested. No measured case had a halogen, a precursor or a large ligand, or was on Mo or a compound.", "A random 75 early fragments were searched again, about three times as hard and from another seed. In rev-vdW-DF2 that found a state over 0.1 eV lower (3% of a mean formation energy) in 6 of them, by at most 0.8 eV. The larger ones among them had had about 50 to 65 starts on PET-MAD, where later ones have 112."], "first_starts_that_became_something_else_on_PET-MAD": {"cyclo[C(CC)CCCCH]*": 2}, "formation_energy_eV": {"reaction": "7 CH4(g) → CCHC(CC)CC* + 13.5 H2(g)", "rev-vdW-DF2": 9.9, "r²SCAN+rVV10": 10.73, "optB88-vdW": 10.16, "RPBE": 12.12, "range": "2.22 eV, 21% of their mean size (0.83 eV without RPBE)", "signs": "agree"}, "in_rev-vdW-DF2": {"bonded": "C to 1 Al and 2 Ru (×2); C to 2 Al and 1 Ru; C to 1 Al and 1 Ru (×2); C to 2 Al and 2 Ru; C to 1 Ru", "bonds_to_the_slab_Å": {"C1–Ru(s)": [2.02, 2.1], "C1–Al(s)": [2.08], "C2–Ru(s)": [2.12], "C2–Al(s)": [2.26, 2.46], "C3–Ru(s)": [2.33], "C3–Al(s)": [2.45], "C4–Ru(s)": [2.15], "C4–Al(s)": [2.17], "C5–Al(s)": [2.06, 2.16], "C5–Ru(s)": [2.12, 2.33], "C6–Ru(s)": [2.15], "C8–Ru(s)": [1.9, 2.08], "C8–Al(s)": [2.48]}, "own_bonds_Å": {"C1–C2": 1.36, "C2–C3": 1.48, "C3–C4": 1.49, "C4–C5": 1.36, "C3–C6": 1.48, "C6–H7": 1.09, "C6–C8": 1.43}, "bader_charge_e": -3.03, "bader_charges_e": {"C1": -0.63, "C2": -0.48, "C3": -0.06, "C4": -0.37, "C5": -0.89, "C6": -0.07, "H7": 0.09, "C8": -0.61}, "work_function_eV": {"clean": 4.91, "with_it": 4.9}, "d_band_centre_of_the_bonded_atoms_when_clean_eV": -0.83, "largest_move_of_a_slab_atom_Å": 0.37, "wavenumbers_cm-1": "201 245 281 321 349 395 409 452 461 474 500 525 550 590 640 719 785 986 1124 1157 1255 1364 1421 3051", "poses_and_their_eV_above_it_on_the_structures_mesh": [["C to 1 Al and 2 Ru (×2); C to 2 Al and 1 Ru; C to 1 Al and 1 Ru (×2); C to 2 Al and 2 Ru; C to 1 Ru", 0.0], ["C to 1 Al and 2 Ru (×3); C to 1 Al and 1 Ru; C to 1 Ru; C to 1 Al", 0.06], ["C to 1 Al and 2 Ru (×3); C to 1 Al and 1 Ru; C to 1 Ru", 0.23], ["C to 1 Al and 2 Ru (×4); C to 1 Al; C to 1 Al and 1 Ru", 0.39]], "structure_Å": "C1 0.00 0.00 1.31; C2 0.11 1.34 1.46; C3 -0.54 2.63 1.79; C4 0.24 3.88 1.59; C5 1.50 4.12 1.15; C6 -1.97 2.66 2.14; H7 -2.34 3.32 2.93; C8 -2.82 1.79 1.38; Al(s) -1.27 0.66 -0.19; Ru(s) 1.54 0.66 0.04; Ru(s) -0.18 -1.64 0.16; Al(s) 0.66 2.94 -0.32; Ru(s) -2.00 3.15 0.05; Ru(s) -0.14 5.43 0.16; Al(s) 2.42 5.75 0.07; Ru(s) 3.13 3.30 0.09; Ru(s) -3.75 0.70 0.15"}, "run_times": ["a search for a fragment's poses with the learned potential PET-MAD (72 atoms): 478 s on 16 vCPUs (AMD EPYC).", "relaxations with a learned potential, and not DFT (72 atoms): 9 s on one shared H100.", "rev-vdW-DF2 relaxation of a slab, 5 runs (64 to 72 atoms): 22 to 128 s each on 16 vCPUs (AMD EPYC, Intel Xeon).", "rev-vdW-DF2 single point on a slab, with a search for lower electronic states, 4 runs (64 to 72 atoms): 40 to 566 s each on 16 vCPUs (AMD EPYC, Intel Xeon).", "r²SCAN+rVV10 single point on a slab, with a search for lower electronic states, 2 runs (64 to 72 atoms): 60 to 285 s each on 16 vCPUs (AMD EPYC, Intel Xeon).", "optB88-vdW single point on a slab, with a search for lower electronic states, 2 runs (64 to 72 atoms): 61 to 129 s each on 16 vCPUs (Intel Xeon).", "RPBE single point on a slab, with a search for lower electronic states, 2 runs (64 to 72 atoms): 22 to 25 s each on 16 vCPUs (AMD EPYC, Intel Xeon).", "rev-vdW-DF2 force constants of an adsorbate by finite differences in the DFT code, 2 runs (72 atoms): 272 to 296 s each on 16 vCPUs (AMD EPYC)."]}